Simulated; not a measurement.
{"formula": "BiFeO3", "space_group": "R3c", "property": "the elastic constants, and the bulk, shear and Young's moduli, in HSE06", "method": {"name": "small strains in HSE06, starting from the crystal as relaxed in HSE06", "program": "dft", "run_in": "HSE06", "as_run": ["The DFT code strained the relaxed crystal in HSE06. Its stresses aren't corrected for its coarse k-mesh, since r²SCAN may not hold this insulator's state."], "by_quantity": ["bulk modulus: HSE06, Hill's mean"], "in_general": "The crystal is relaxed in HSE06, with D3 dispersion if its ground state is in HSE06+D3 or has layers, chains or molecules, and strained slightly along each independent direction, in its magnetic order. Each cell's atoms are relaxed on a coarse k-mesh, and r²SCAN's change of stress on a fine one corrects for that, except in magnetic, correlated or nearly gapless insulators. The moduli are Hill's means at 0 K. The DFT code relaxes the crystal and each strained cell's atoms, and gives the stresses. Our own scripts combine them and fit the constants."}, "notes": ["The DFT code strained the relaxed crystal in HSE06. Its stresses aren't corrected for its coarse k-mesh, since r²SCAN may not hold this insulator's state."], "caution": "Some of these results are doubtful; see the notes after them.", "structure": {"cell": {"a": 5.578, "c": 13.973}, "sites": [["Bi", "6a", 0, 0, 0], ["Fe", "6a", 0, 0, 0.2182], ["O", "18b", 0.1143, 0.3517, 0.281]], "relaxed_in": "HSE06", "starting_structure": "a measured one from the Crystallography Open Database"}, "values": {"bulk_modulus_in_HSE06_in_GPa": 97, "shear_modulus_in_HSE06_in_GPa": 36, "Young's_modulus_in_HSE06_in_GPa": 96}, "notes_on_the_results": {"notes": ["Elastic constants in GPa (atoms relaxed under strains of about 1%, x along a and y in the plane of a and b): C₁₁ = 217, C₁₂ = 106, C₁₃ = 31.9, C₃₃ = 143, C₄₄ = 28.5, C₁₄ = 28.4.", "A polycrystal, by Hill's mean: bulk modulus 96.7 GPa, shear modulus 35.8 GPa, Young's modulus 95.5 GPa, Poisson's ratio 0.34. The crystal is so anisotropic that the mean is only a rough guide, since Reuss's and Voigt's bounds put the shear modulus between 21.8 and 49.7 GPa."]}, "run_times": {"this_calculation": ["HSE06 relaxation in a fixed cell for the elastic constants, 5 runs (10 atoms, 50 k-points, spin-polarised): from 34 s to 2.1 min (both of those: 5 steps) on 16 vCPUs, summing to 5.2 min."]}}